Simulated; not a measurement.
{"formula": "RhPd2Pt", "space_group": "P4/mmm", "property": "optical response and colour of a metal", "method": {"name": "r²SCAN", "program": "dft", "known_error": "In our tests on 21 metals, its reflectance near 633 nm missed the measured one by 4 percentage points in the median, but by 19 to 28 in copper, TiN and AuAl₂, and in an earlier test by 38 in VN."}, "notes": ["The spectrum is that of independent particles, without local fields or spin–orbit coupling. The free electrons' damping isn't calculated, but taken as 0.1 eV. The transitions between bands are smeared by 0.1 eV, and their lifetimes, which would smooth peaks and dips, are left out.", "A reflectance is a flat surface's at normal incidence, and the colour is that of its mirror reflection in daylight. They and ε are means over polarisations. The film is free-standing and has that mean ε, and the sunlight is AM1.5G. The sphere is far smaller than the wavelength, and a value for a range is a mean over photon energy.", "These are the figures of the magnetic order that is given, and can change much with that order. The plasma energy and colour can be far off if the moments are false.", "The lowest plasmon is taken as the first energy at which ε₁ rises through zero with an ε₂ under 2, or under 5 if that zero is sharp.", "The remaining notes are on the crystal's structure and ground state.", "The magnetic orders were compared without spin–orbit coupling, which is strong on Rh, and can change which is lowest.", "r²SCAN can give a metal moments that are too large, or that the real one lacks, and can choose the wrong order."], "structure": {"cell": {"a": 2.737, "c": 7.918}, "sites": [["Rh", "1a", 0, 0, 0], ["Pd", "2h", 0.5, 0.5, 0.2437], ["Pt", "1b", 0, 0, 0.5]], "relaxed_in": "r²SCAN", "starting_structure": "a calculated one from the Alexandria database"}, "values": {"unscreened_plasma_energy_of_free_electrons_eV": 6.77, "least_unscreened_plasma_energy_over_polarisations_eV": 6.08, "polarisation_of_plasmon_and_onset": "across c", "lowest_plasmon_eV": null, "interband_onset_eV": null, "reflectance_percent": {"450 nm": 70, "550 nm": 74, "633 nm": 76, "650 nm": 76}, "permittivity_at_633_nm": {"ε1": -22, "ε2": 24}, "interband_ε2": {"0.5 eV": 154, "0.75 eV": 99, "1 eV": 53, "1.25 eV": 41, "1.5 eV": 34, "2 eV": 22, "3 eV": 12, "5 eV": 4.1}, "plasmonic_quality_−ε1/ε2_at_633_nm": 0.93, "colour_CIELAB": {"L*": 89, "a*": 0, "b*": 3, "C*": 3}, "sunlight_absorbed_by_an_opaque_piece_percent": 22, "daylight_through_a_10_nm_film_percent": 17, "width_of_hyperbolic_range_eV": 0.0, "absorption_of_a_small_sphere_in_water_um2_per_um3": {"400 to 700 nm": 11, "700 to 1350 nm": 2.2}, "mean_interband_ε2_from_800_to_2500_nm": 69}, "ground_state": {"method": "r²SCAN", "program": "dft", "energy_above_hull_meV_per_atom": 48, "magnetic_order": "ferromagnetic"}, "notes_on_the_results": {"notes": ["The free electrons' plasma energy is 6.77 eV (7.1 across c and 6.1 along c). The plasmon is given for light polarised across c, where the crystal conducts best. That polarisation's ε₁ first rises through zero at 7.97 eV, but with an ε₂ of 2.2 that is too damped to count as a plasmon. With such a loss a zero counts only if its width is under a fifth of its energy, and this one's width is 7.80 eV. That polarisation has no plasmon up to 24 eV.", "For light polarised across c, the ε₂ of the transitions between bands is already over 1 at 0.3 eV, the lowest energy that is looked at, so no onset is given.", "The absorption of a small sphere of it in water has no strong, clear peak between 0.5 and 5 eV, but rises to 129 μm² per μm³ by 5 eV. The sphere's plasmon needs ε₁ near −3.5 and a small ε₂.", "From 7.83 eV to 7.97 eV, ε₁ is negative for one polarisation and positive for another. But to count as hyperbolic it has to be larger in size than ε₂ in both, and no such range is 0.05 eV wide. Within that stretch it comes nearest at 7.87 eV, where ε is −0.06 + 2.2i across c and 0.05 + 2.1i along c."]}, "run_times": {"this_property": ["r²SCAN single point with independent-particle optics (4 atoms, 3,468 k-points, 1,734-point k-mesh for the optics, 78 bands, k·p interpolation between the k-points, spin-polarised): 3.6 min on 4 vCPUs (Intel Xeon)."]}}